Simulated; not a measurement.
{"formula": "Sr3Pd4P4", "space_group": "Pmmm", "property": "Bader charges", "method": {"name": "r²SCAN, with Bader's analysis of the density", "program": "our DFT code", "known_error": "In our tests on over 100 crystals, our DFT code's and VASP's mean charges of an element differed by 0.01 e in the median, and by about 0.3 e at most, in perchlorates, where our DFT code's match a calculation with all the electrons."}, "notes": ["Sites are numbered by element in the order of the structure's list, and are given only where an element's atoms differ by 0.05 e or more.", "A Bader charge is not an oxidation state: in a salt it's usually smaller, and in an alloy it also counts how the atoms share the space.", "Our own script averages the atoms' charges, and gives any maximum of the density on a bond between two like atoms of a non-metal or metalloid to those atoms.", "Electrons between the atoms, as in an electride, count as an atom's unless the density has a maximum there."], "structure": {"cell": {"a": 4.167, "b": 4.27, "c": 12.244}, "sites": [["Sr", "1a", 0, 0, 0], ["Sr", "2s", 0.5, 0, 0.2958], ["Pd", "1c", 0, 0, 0.5], ["Pd", "1h", 0.5, 0.5, 0.5], ["Pd", "2r", 0, 0.5, 0.1902], ["P", "2r", 0, 0.5, 0.3872], ["P", "2t", 0.5, 0.5, 0.0935]], "relaxed_in": "r²SCAN", "starting_structure": "a calculated one from the Open Quantum Materials Database"}, "values": {"mean_charges_e": {"Sr": 1.42, "Pd": -0.38, "P": -0.69}, "charges_of_unlike_sites_e": {"Pd1": -0.2, "Pd2": -0.2, "Pd3": -0.56, "P1": -0.59, "P2": -0.78}, "mean_basin_volumes_Å3": {"Sr": 17.5, "Pd": 20.6, "P": 20.7}}, "ground_state": {"method": "r²SCAN", "program": "our DFT code", "energy_above_hull_meV_per_atom": 0, "magnetic_order": "none"}, "run_times": {"this_property": ["Our DFT code, r²SCAN single point with Bader charges (11 atoms, 432 k-points): 33 s on 4 vCPUs (AMD EPYC)."]}}